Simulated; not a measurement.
{"formula": "CdIn4As4S", "space_group": "R3m", "property": "point defect", "of": {"defect": "As vacancy", "site": ["As", "3a", 0, 0, 0.9504]}, "method": {"name": "DD-RSH-CAM supercell at one k-point, with the atoms held where r²SCAN+rVV10 left them after a search in PBEsol, and corrected for its size", "program": "VASP 6.6.1, with our DFT code for the band gap and the permittivities, our DFT code for the step to the valence-band top, and pydefect 0.10.1 for the correction", "known_error": "Seven anion vacancies' levels were 0.2 eV from measured ones on average. Any check of this hybrid's levels against measurement, here or in the notes, used r²SCAN's step from the supercell's highest filled level to the valence-band top. None was repeated with the hybrid's own step, which is used here. That step is calculated in our DFT code, and is taken to be the same in VASP."}, "notes": ["Those differ slightly, which adds to the error of any difference between the runs, and can by itself fail a check.", "A shallow level's depth isn't the hybrid's own, since the model takes its mass and permittivity from the study in r²SCAN."], "caution": "Some of these results are doubtful; see the notes after them.", "structure": {"cell": {"a": 4.275, "c": 52.262}, "sites": [["Cd", "3a", 0, 0, 0], ["In", "3a", 0, 0, 0.1996], ["In", "3a", 0, 0, 0.3983], ["In", "3a", 0, 0, 0.6003], ["In", "3a", 0, 0, 0.7988], ["As", "3a", 0, 0, 0.1489], ["As", "3a", 0, 0, 0.5496], ["As", "3a", 0, 0, 0.7481], ["As", "3a", 0, 0, 0.9504], ["S", "3a", 0, 0, 0.3504]], "relaxed_in": "r²SCAN+rVV10", "starting_structure": "a calculated one from the Materials Project"}, "values": {"host_band_gap_eV": 0.56, "stable_charges": null, "transition_levels": [{"charges": "+3/+1", "above_valence_band_eV": null, "below_conduction_band_eV": null}, {"charges": "+1/0", "above_valence_band_eV": 0.56, "below_conduction_band_eV": 0.0, "kind": "shallow donor"}]}, "ground_state": {"method": "r²SCAN+rVV10", "program": "our DFT code", "energy_above_hull_meV_per_atom": 13, "magnetic_order": "none"}, "notes_on_the_results": {"notes": ["Charges from +3 to −1 were calculated, in a supercell of 70 atoms whose images lie 11.3 Å apart. There, at one mean-value k-point, away from Γ, VASP relaxed 16 defect structures with PBEsol, and then, with r²SCAN+rVV10, the best at each charge that the defect held. A relaxation stops, often at its first step in the second functional, once it is predicted to gain under 4 meV more in the first or 8 meV in the second, and that gain is counted. One that runs out of steps may have up to 50 meV left. The size correction (after Kumagai and Oba) uses a static permittivity of 12.6 to 12.9 by axis, from our DFT code's perturbation theory with r²SCAN. That functional gives this crystal a direct gap of only 0.19 eV, so the permittivity is a rough one, from a coarse k-mesh that avoids the points of high symmetry. Of three sites it is on the one that is lowest at a charge of +3, by 0.45 and 0.63 eV in PBEsol. Its other charges were started only there, and on another site its levels may differ. Of the four sites that As has, only three were calculated.", "VASP then ran DD-RSH-CAM on six of the defect's structures and on the perfect cell, with the atoms held. Those are the states that were stable in r²SCAN or might become so, and the hybrid hasn't tested any other charge. The valence-band top is the perfect cell's highest level, moved by DD-RSH-CAM's own step from its k-point to the true top, and the gap of 0.6 eV is DD-RSH-CAM's by our DFT code. The step from the perfect cell's highest filled level to the valence-band top is 0.24 eV, by two DD-RSH-CAM runs in our DFT code on r²SCAN+rVV10's structures: the perfect supercell at its one k-point, and the crystal's own cell on a k-mesh. Having only one k-point shifts that level, usually downwards through the exact exchange, and counting the step from it cancels that error. DD-RSH-CAM's share of exact exchange falls from 100% at short range to 8% at long range, which is the inverse of the crystal's electronic permittivity, and is half way between at 0.4 Å.", "The level (+1/0) is shallow: no deeper state of its electron was found, and a hydrogen-like model with a calculated band mass of 0.059 free-electron masses binds it by under 0.01 eV.", "Counting from the valence-band top, the study from r²SCAN+rVV10's energies, in HSE06's gap of 0.5 eV, has (+1/0) shallow, under 0.01 eV from the conduction-band bottom by a hydrogen-like model.", "At a charge of +3, its nearest Cd (at first 2.59 Å away) moves about 0.7 Å outwards, and its 3 nearest In (at first 2.62 Å away) move about 0.55 Å outwards. At a charge of +1, its nearest Cd (at first 2.59 Å away) moves about 0.55 Å outwards, and its 3 nearest In (at first 2.62 Å away) move by up to 0.5 Å outwards and 0.5 Å inwards.", "With so narrow a gap in r²SCAN the bands are far from parabolic, so the band mass is rough, and so is a shallow level's depth.", "The study in r²SCAN has these doubts, which the hybrid hasn't tested. With the Fermi level at the valence-band top, S on As's site and a distant vacancy of S together cost 0.5 eV less, so there this vacancy may turn into such a pair.", "Separate calculations, on this crystal or similar ones, suggest that, at a charge of +1 or 0, the vacancy may have a lower structure than this search found, in which an atom of another element has left its own site for the empty one. So the values that this is estimated to change most aren't given, and others may be off by some tenths of an eV. The other values and notes are for the structures that were found, which may persist behind a barrier that wasn't calculated.", "The remaining notes are on the crystal's structure and ground state.", "In r²SCAN+rVV10, a gap as narrow as this crystal's is often half the real one, or less."]}, "run_times": {"this_property": ["Our DFT code, r²SCAN DFPT permittivity and Born charges with their ground state (10 atoms, 169 k-points, 1,352-point k-mesh for the density and further k-points of its own for the field's response): 3.3 min on 16 vCPUs (AMD EPYC).", "Our DFT code, RPA@r²SCAN dielectric matrix at one q-point with its ground state (10 atoms, 4 k-points, 1,150 empty bands, 150 eV screening cutoff): 37 s on 16 vCPUs (AMD EPYC).", "Our DFT code, DD-RSH-CAM single point (10 atoms, 64 k-points): 84 s on 16 vCPUs (Intel Xeon 6975P-C).", "Our DFT code, DD-RSH-CAM's screened stand-in single point with band energies (10 atoms, 64 k-points, bands at 3 k-points): 1.9 min on 16 vCPUs (AMD EPYC).", "Our DFT code, r²SCAN single point, 2 runs (10 atoms): 8 s (49 k-points) and 16 s (169 k-points) on 4 vCPUs (AMD EPYC).", "Our DFT code, r²SCAN single point with band energies, 4 runs (10 atoms, 100 k-points): from 12 s (bands at 8 k-points) to 32 s (bands at 55 k-points) on 4 vCPUs, summing to 70 s.", "Our DFT code, HSE06 single point (10 atoms, 64 k-points): 59 s on 16 vCPUs (AMD EPYC).", "Our DFT code, HSE06 single point with band energies (10 atoms, 64 k-points, bands at 3 k-points): 1.8 min on 16 vCPUs (AMD EPYC).", "Our DFT code, r²SCAN DFPT permittivity and Born charges with their ground state (10 atoms, 25 k-points): 3.0 min on 4 vCPUs (AMD EPYC 9R45).", "Our DFT code, r²SCAN DFPT Γ-point phonons with their ground state (10 atoms, 25 k-points): 42 min on 4 vCPUs (Intel Xeon 6975P-C).", "pydefect, finite-size charge corrections, 26 runs: 2 to 5 s each on 4 vCPUs (AMD EPYC), summing to 65 s.", "Our DFT code, DD-RSH-CAM single point of the perfect supercell for the step to the valence-band top (70 atoms, 1 k-point): 30 s on 16 vCPUs (Intel Xeon).", "Our DFT code, DD-RSH-CAM single point with band edges for the step to the valence-band top (10 atoms, 98 k-points): 22 s on 16 vCPUs (Intel Xeon).", "Its runs, timed or not, include those on the perfect crystal, and the semilocal search for the defect's structures."]}}